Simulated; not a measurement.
{"formula": "Hf4ZrRu5", "space_group": "P4/mmm", "property": "Bader charges", "method": {"name": "r²SCAN, with Bader's analysis of the density", "program": "our DFT code", "known_error": "In our tests on over 100 crystals, our DFT code's and VASP's mean charges of an element differed by 0.01 e in the median, and by about 0.3 e at most, in perchlorates, where our DFT code's match a calculation with all the electrons."}, "notes": ["A Bader charge is not an oxidation state: in a salt it's usually smaller, and in an alloy it also counts how the atoms share the space.", "Our own script averages the atoms' charges, and gives any maximum of the density on a bond between two like atoms of a non-metal or metalloid to those atoms.", "Electrons between the atoms, as in an electride, count as an atom's unless the density has a maximum there.", "The values leave out spin–orbit coupling."], "values": {"mean_charges_e": {"Hf": 1.58, "Zr": 1.56, "Ru": -1.58}, "mean_basin_volumes_Å3": {"Hf": 12.8, "Zr": 12.9, "Ru": 21.0}}, "structure": {"cell": {"a": 3.236, "c": 16.178}, "sites": [["Hf", "2g", 0, 0, 0.2007], ["Hf", "2g", 0, 0, 0.4002], ["Zr", "1a", 0, 0, 0], ["Ru", "1d", 0.5, 0.5, 0.5], ["Ru", "2h", 0.5, 0.5, 0.1016], ["Ru", "2h", 0.5, 0.5, 0.3008]], "relaxed_in": "r²SCAN", "starting_structure": "a calculated one from the Alexandria database"}, "ground_state": {"method": "r²SCAN", "program": "our DFT code", "energy_above_hull_meV_per_atom": 1, "magnetic_order": "none"}, "run_times": {"this_property": ["Our DFT code, r²SCAN single point with Bader charges (10 atoms, 484 k-points): 33 s on 4 vCPUs (AMD EPYC)."]}}